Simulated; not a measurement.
{"formula": "GeVS2", "space_group": "P6_3/mmc", "property": "band gap", "method": {"name": "HSE06, without phonons or spin–orbit coupling", "program": "dft", "known_error": "In our tests HSE06 closed several narrow gaps, of up to 0.3 eV, and an optical one of 0.75 eV. A zero can also be false where the real crystal has a lower symmetry."}, "notes": ["The calculation keeps the crystal's symmetry, so it could miss a gap that needs orbitals or charges to order, or atoms to pair."], "values": {"band_gap_eV": 0.0}, "structure": {"cell": {"a": 3.145, "c": 16.346}, "sites": [["Ge", "2a", 0, 0, 0], ["V", "2c", "1/3", "2/3", 0.25], ["S", "4e", 0, 0, 0.1608]], "relaxed_in": "r²SCAN", "starting_structure": "a guess, made by putting other elements into a structure that a learned potential had relaxed, and scaling its cell"}, "ground_state": {"method": "r²SCAN", "program": "dft", "energy_above_hull_meV_per_atom": 176, "band_gap_eV": 0.0, "magnetic_order": "none"}, "run_times": {"this_property": ["HSE06 single point with band energies (8 atoms, 162 k-points, bands at 5 k-points): 23 s on 16 vCPUs (AMD EPYC).", "HSE06 single point (8 atoms, 162 k-points): 11 s on 16 vCPUs (AMD EPYC).", "Together these used 9.1 vCPU-minutes."]}}